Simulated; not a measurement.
{"title": "Ligand exchange on a hydrogen-ended face, on Si(100)-(2×1), with one H on each dimer atom: AlMe₂(OiPr) monomer binds at Si–H and loses Me as CH₄", "sort": "ligand exchange on a hydrogen-ended face", "process": "Steps of this sort occur in a precursor's half-cycle of atomic layer deposition. These molecules and this surface are one of many combinations that were calculated for comparison, and need not be a working process.", "equation": "Si–H* + AlMe₂(OiPr) → Si–AlMe(OiPr)* + CH₄", "notation": "A star marks what is bound to the surface. Me is methyl and OiPr is isopropoxo. AlMe₂(OiPr) arrives as a monomer. Such compounds can form dimers or chains, and the energies leave out what it takes to part those.", "surface": "Si(100)-(2×1), with one H on each dimer atom", "molecules": ["AlMe₂(OiPr), isopropoxodimethylaluminium (DMAI)", "CH₄, methane"], "series": [{"series": "on several surfaces: AlMe₂(OiPr) monomer binds at X–H and loses Me as CH₄", "what_changes": "the surface", "here": "Si(100)-(2×1), with one H on each dimer atom"}, {"series": "on Si(100)-(2×1), with one H on each dimer atom: a precursor of Al binds at Si–H and loses Me as CH₄", "what_changes": "the rest of the precursor", "here": "AlMe₂(OiPr) monomer"}], "method": {"slab": "The slab was cut from the bulk crystal, with 7 atomic layers and an H-capped back. The lowest 2 layers and their H are held. The cell has r²SCAN+rVV10's own lattice constants. This is the flat monohydride, whereas a wafer that was last cleaned in HF is rougher and richer in H. For this record DFT relaxed all but the 32 held atoms of the slab's 80 (Si₅₆H₂₄), in a periodic cell of 10.87 by 10.87 Å at 90° (1.18 nm²) that is 27.5 Å high.", "dft": "Plane-wave PAW DFT in our DFT code, with a cutoff of 540 eV (around which the plane waves fade out), a 2×2 mesh of k-points shifted from Γ by 0.5 and 0.5 of a step, Gaussian smearing of 0.01 eV and a dipole correction. Each gas is one molecule in a box, at the same cutoff. Structures were converged on r²SCAN+rVV10's own forces, to 0.03 eV/Å unless a doubt says otherwise, by our optimiser, in which a learned potential only chooses the next point. Each energy is then a single point with a search for lower electronic states, magnetic ones included. The values in HSE06-D3(BJ), rev-vdW-DF2, RPBE and ωB97M-V are such single points on r²SCAN+rVV10's structures, and not those methods' own minima or saddles. RPBE has no dispersion term, so can put a state that dispersion binds, as it does a large adsorbed molecule, far too high.", "search": "Paths were searched with the potential PET-MAD (PET-MAD-S 1.6, learned from r²SCAN without spin), with D3(BJ) added. From 2 choices of reacting atoms it relaxed 224 poses with the bonds half made, tried to climb from 32 of them to saddles, and drove the bonds from 20 other starts, and found 24 paths, repeats included. A second learned potential made 158 further searches for saddles and relaxed 200 poses of the adsorbed gas. The path that is given began as the second potential's proposal. 6 of the lowest paths were then tried in DFT. The record gives one that runs downhill from the gas if there is one, and otherwise the lowest, preferring those without side reactions. Each saddle has a negative curvature in DFT, and was followed down on both sides. A lower path, or another reaction altogether, may exist. Any barrier between the gas and the path's start wasn't searched for in DFT.", "clusters": "A value “on a cluster” is the slab's in ωB97M-V, plus the named method's less ωB97M-V's on C5H23AlOSi4, which is cut from each structure around the reacting atoms, with H on its 8 cut bonds. A gas is its own cluster. Those runs are our DFT code's, all-electron and scalar-relativistic, with the functionals in x2c-TZVPPall with added diffuse functions, and with no counterpoise correction. CCSD(T) is on restricted Hartree–Fock orbitals, with a frozen core and frozen natural orbitals, in x2c-TZVPPall, and MP2 adds the step to x2c-QZVPPall with diffuse functions, without extrapolating. Whatever the cluster leaves out, such as most of a molecule's binding by dispersion, stays the hybrid's. As a test of the cut, the change from r²SCAN+rVV10 to ωB97M-V in the barrier differs by 0.03 eV between cluster and slab, or 3% of that value.", "zero_point_terms": "They are harmonic, from the vibrations of 16 atoms at and around the reacting bonds, with all the others held. Each is for r²SCAN+rVV10's own states, and needn't suit a method whose value is between others. None is given for a value whose free molecule isn't wholly among those atoms.", "warnings": "The optimiser's points go through the program's interface for dynamics, which can warn of a trajectory's energy whenever the search jumps to an unrelated structure. A real change of electronic state at a given structure shows against its single point, and is then listed as a doubt."}, "known_errors": ["This sort of step hasn't been checked against measurements. Where 17 of our saddles' energies from the gas were set against experiments, mostly for small molecules on silicon and metals, r²SCAN+rVV10 was off by 0.38 eV on average (70% of their mean size), and too low in 16. On the same structures the error was 0.30 eV (55%) in rev-vdW-DF2, 0.28 eV (51%) in RPBE.", "In 97 random steps of this kind, searched with one potential, a second search with twice the tries found a path more than 0.1 eV lower, or one with no barrier, in 16, where barriers averaged 0.9 eV. Three slower ones hadn't ended, and neither search can find a mechanism that wasn't among its routes.", "On our structures, mostly of non-metals, VASP's single points repeated 133 of r²SCAN+rVV10's barriers to 0.008 eV on average (1% of their mean size), and 159 reaction energies to 0.012 eV (1%). A finer k-mesh moved such values by under 0.01 eV on average (under 1%), and by 0.17 eV at most.", "Energies are electronic ones, extrapolated to no smearing, with no zero-point, thermal or entropy terms and no spin–orbit coupling. They hold for this slab and coverage, and the slab's size wasn't varied for this case."], "reacting_bonds": {"site_and_mechanism": "at a SiH bonded to three Si, with that group's own hydrogen", "bonds_to_form": ["H79–C86", "Al81–Si55"], "bonds_to_break": ["Si55–H79", "Al81–C86"]}, "outcome": "One saddle was found on the path.", "values": [{"quantity": "barrier", "definition": "The energy of the saddle less that of the path's start.", "eV": {"r²SCAN+rVV10": 1.08, "CCSD(T) on a cluster": 1.44, "HSE06-D3(BJ)": 1.13, "rev-vdW-DF2": 1.07, "RPBE": 0.99, "ωB97M-V": 1.48}, "agreement": "The slab's 4 methods with dispersion span 0.41 eV, or 38% of r²SCAN+rVV10's value.", "zero_point_term_to_add_eV": {"r²SCAN+rVV10": -0.03}}, {"quantity": "saddle's energy from the gas", "definition": "The energy of the saddle less that of the reactants apart. It's negative where the saddle lies below the gas's level.", "eV": {"r²SCAN+rVV10": 0.53, "CCSD(T) on a cluster": 0.83, "HSE06-D3(BJ)": 0.46, "rev-vdW-DF2": 0.57, "RPBE": 1.43, "ωB97M-V": 0.84}, "agreement": "The slab's 4 methods with dispersion agree on the sign, and span 0.38 eV, or 72% of r²SCAN+rVV10's value. RPBE, without dispersion, has the same sign as r²SCAN+rVV10."}, {"quantity": "reverse barrier", "definition": "The energy of the saddle less that of the path's end.", "eV": {"r²SCAN+rVV10": 1.52, "CCSD(T) on a cluster": 1.89, "HSE06-D3(BJ)": 1.65, "rev-vdW-DF2": 1.55, "RPBE": 1.56, "ωB97M-V": 1.85}, "agreement": "The slab's 4 methods with dispersion span 0.33 eV, or 22% of r²SCAN+rVV10's value.", "zero_point_term_to_add_eV": {"r²SCAN+rVV10": -0.13}}, {"quantity": "largest rise", "definition": "Each method's own largest rise from one state to a later one, between the reactants and the products, among the states that it calculated. In r²SCAN+rVV10 it's from the path's start to the saddle.", "eV": {"r²SCAN+rVV10": 1.08, "CCSD(T) on a cluster": 1.44, "HSE06-D3(BJ)": 1.13, "rev-vdW-DF2": 1.07, "RPBE": 1.43, "ωB97M-V": 1.48}, "agreement": "The slab's 4 methods with dispersion span 0.41 eV, or 38% of r²SCAN+rVV10's value.", "zero_point_term_to_add_eV": {"r²SCAN+rVV10": -0.03}}, {"quantity": "adsorption energy", "definition": "The energy of the path's start less that of the reactants apart. It's negative where the gas binds, before it reacts. Only places near the reacting sites were searched.", "eV": {"r²SCAN+rVV10": -0.55, "CCSD(T) on a cluster": -0.61, "HSE06-D3(BJ)": -0.67, "rev-vdW-DF2": -0.5, "RPBE": 0.44, "ωB97M-V": -0.63}, "agreement": "The slab's 4 methods with dispersion agree on the sign, and span 0.17 eV, or 31% of r²SCAN+rVV10's value. RPBE, without dispersion, has the opposite sign to r²SCAN+rVV10."}, {"quantity": "reaction energy", "definition": "The energy of the products apart less that of the reactants apart. It's negative where the step releases energy. The surface after was relaxed from this path's end, and may not be in its lowest form.", "eV": {"r²SCAN+rVV10": -0.79, "CCSD(T) on a cluster": -0.85, "HSE06-D3(BJ)": -0.97, "rev-vdW-DF2": -0.82, "RPBE": -0.33, "ωB97M-V": -0.76}, "agreement": "The slab's 4 methods with dispersion agree on the sign, and span 0.21 eV, or 27% of r²SCAN+rVV10's value. RPBE, without dispersion, has the same sign as r²SCAN+rVV10."}, {"quantity": "reaction energy before anything leaves", "definition": "The energy of the path's end less that of the reactants apart.", "eV": {"r²SCAN+rVV10": -0.99, "CCSD(T) on a cluster": -1.06, "HSE06-D3(BJ)": -1.19, "rev-vdW-DF2": -0.98, "RPBE": -0.14, "ωB97M-V": -1.0}, "agreement": "The slab's 4 methods with dispersion agree on the sign, and span 0.21 eV, or 21% of r²SCAN+rVV10's value. RPBE, without dispersion, has the same sign as r²SCAN+rVV10."}, {"quantity": "desorption energy of what leaves", "definition": "The energy of the products apart less that of the path's end. It includes the surface's relaxation afterwards, and no barrier to it was searched for.", "eV": {"r²SCAN+rVV10": 0.2, "CCSD(T) on a cluster": 0.21, "HSE06-D3(BJ)": 0.22, "rev-vdW-DF2": 0.16, "RPBE": -0.2, "ωB97M-V": 0.24}, "agreement": "The slab's 4 methods with dispersion agree on the sign, and span 0.08 eV, or 40% of r²SCAN+rVV10's value. RPBE, without dispersion, has the opposite sign to r²SCAN+rVV10.", "zero_point_term_to_add_eV": {"r²SCAN+rVV10": -0.05}}], "rate_constants": {"about": "log₁₀ of rates in s⁻¹ over one saddle at one site, by harmonic transition-state theory. Each takes its method's energies, and r²SCAN+rVV10's quantum vibrations of the atoms that the zero-point terms cover, with those under 50 cm⁻¹ raised to that. The spread is that of the methods with dispersion. It isn't the whole error, since tunnelling, other paths, anharmonic motion and the other atoms' entropy are left out. None is given where a barrier is too low for the theory, or from a molecule that the method binds by under 3kT. They haven't been checked against measurements, and aren't rates of growth or etching.", "tables": [{"of": "From the path's start over the saddle. The molecule can desorb instead, so this doesn't rank gases by how readily they react.", "rates": [{"celsius": 100, "log10_per_second": {"r²SCAN+rVV10": -1.7, "CCSD(T) on a cluster": -6.5, "HSE06-D3(BJ)": -2.2, "rev-vdW-DF2": -1.4, "RPBE": null, "ωB97M-V": -7.0}, "spread_in_decades": 5.6}, {"celsius": 200, "log10_per_second": {"r²SCAN+rVV10": 1.4, "CCSD(T) on a cluster": -2.4, "HSE06-D3(BJ)": 0.9, "rev-vdW-DF2": 1.6, "RPBE": null, "ωB97M-V": -2.8}, "spread_in_decades": 4.4}, {"celsius": 300, "log10_per_second": {"r²SCAN+rVV10": 3.4, "CCSD(T) on a cluster": 0.2, "HSE06-D3(BJ)": 3.0, "rev-vdW-DF2": 3.5, "RPBE": null, "ωB97M-V": -0.1}, "spread_in_decades": 3.6}, {"celsius": 400, "log10_per_second": {"r²SCAN+rVV10": 4.8, "CCSD(T) on a cluster": 2.1, "HSE06-D3(BJ)": 4.5, "rev-vdW-DF2": 4.9, "RPBE": null, "ωB97M-V": 1.8}, "spread_in_decades": 3.1}]}, {"of": "Backwards from the path's end over the saddle. The molecule can desorb instead, so this doesn't rank gases by how readily they react.", "rates": [{"celsius": 100, "log10_per_second": {"r²SCAN+rVV10": -7.1, "CCSD(T) on a cluster": -12.1, "HSE06-D3(BJ)": -8.8, "rev-vdW-DF2": -7.4, "RPBE": null, "ωB97M-V": -11.4}, "spread_in_decades": 5.0}, {"celsius": 200, "log10_per_second": {"r²SCAN+rVV10": -3.1, "CCSD(T) on a cluster": -7.1, "HSE06-D3(BJ)": -4.5, "rev-vdW-DF2": null, "RPBE": null, "ωB97M-V": -6.6}}, {"celsius": 300, "log10_per_second": {"r²SCAN+rVV10": -0.5, "CCSD(T) on a cluster": -3.8, "HSE06-D3(BJ)": -1.7, "rev-vdW-DF2": null, "RPBE": null, "ωB97M-V": -3.4}}, {"celsius": 400, "log10_per_second": {"r²SCAN+rVV10": null, "CCSD(T) on a cluster": null, "HSE06-D3(BJ)": null, "rev-vdW-DF2": null, "RPBE": null, "ωB97M-V": -1.1}}]}]}, "notes": ["A separate search over sites and conformers found no product of this equation alone that lies more than 0.05 eV below this path's."], "states": {"about": "All of these are r²SCAN+rVV10's, unless a key names another method. An atom's number is its place in the cell, and a bonded neighbour is any atom within about 1.3 times the sum of the covalent radii, which at a saddle can be a mere contact. Energies count from the surface before the step, with any arriving gas far away. An imaginary wavenumber is from DFT's curvature along a direction that the optimiser's model gave, so its size is a lower limit. Stiff vibrations are the harmonic ones above 1300 cm⁻¹, of the atoms around the reacting bonds alone. Bader's charges are left out where their basins were doubtful, and on a slab with covalent bonds between like atoms, where their signs can mislead. Löwdin's are on another scale, and are too positive by the electrons that their orbitals miss, as their mean shows. A slab's gap and edges are those of the whole thin slab at its k-points, surface states and underside included, so they aren't the material's own. Those points omit Γ, so they can overstate even the slab's gap, and serve only to compare states. Where a molecule has no bound empty level, its LUMO is a state of its box. The dipole is the whole cell's, and is positive where its positive end is on top.", "in_order": [{"state": "the surface before the step", "is": "a minimum", "lengths_Å": {"Si55–H79": 1.49}, "stiff_vibrations_per_cm": [2155, 2161], "bonded_neighbours_Å": {"Si55": "H79 1.49, Si42 2.36, Si47 2.36, Si54 2.41", "H79": "Si55 1.49"}, "loewdin_charges_e": {"Si55": 0.15, "H79": -0.04, "mean of all atoms": 0.04}, "gap_eV": {"r²SCAN+rVV10": 1.69, "HSE06-D3(BJ)": 2.12}, "band_edges_from_the_vacuum_eV": {"r²SCAN+rVV10": {"highest_filled": -5.24, "lowest_empty": -3.56}, "HSE06-D3(BJ)": {"highest_filled": -5.49, "lowest_empty": -3.37}}, "dipole_e_Å": 0.04}, {"state": "the arriving gas", "is": "a molecule of AlC₅H₁₃O", "lengths_Å": {"Al81–C86": 1.95}, "bonded_neighbours_Å": {"Al81": "O93 1.70, C82 1.94, C86 1.95", "C86": "H87 1.09, H89 1.09, H88 1.09, Al81 1.95"}, "loewdin_charges_e": {"Al81": 1.27, "C86": -0.9, "mean of all atoms": 0.03}, "homo_lumo_gap_eV": {"r²SCAN+rVV10": 5.97, "HSE06-D3(BJ)": 6.39}}, {"state": "the path's start", "is": "a minimum", "energy_eV": -0.55, "lengths_Å": {"H79–C86": 3.0, "Al81–Si55": 3.28, "Si55–H79": 1.52, "Al81–C86": 1.96}, "bonded_neighbours_Å": {"Si55": "H79 1.52, Si42 2.35, Si47 2.35, Si54 2.40", "H79": "Si55 1.52, Al81 2.01", "Al81": "O93 1.71, C82 1.96, C86 1.96, H79 2.01", "C86": "H87 1.09, H89 1.10, H88 1.10, Al81 1.96"}, "loewdin_charges_e": {"Si55": 0.22, "H79": -0.1, "Al81": 1.16, "C86": -0.85, "mean of all atoms": 0.04}, "gap_eV": {"r²SCAN+rVV10": 1.68, "HSE06-D3(BJ)": 2.11}, "dipole_e_Å": 0.03, "other_bonds_since_the_reactants": "H79–Al81 formed"}, {"state": "the saddle", "is": "a saddle", "energy_eV": 0.53, "lengths_Å": {"H79–C86": 1.53, "Al81–Si55": 2.67, "Si55–H79": 1.86, "Al81–C86": 2.09}, "angles_deg": {"Si55–H79–C86": 178, "Al81–C86–H79": 53, "H79–Si55–Al81": 39, "C86–Al81–Si55": 90}, "imaginary_wavenumber_per_cm": 1151, "bonded_neighbours_Å": {"Si55": "H79 1.86, Si42 2.36, Si47 2.36, Si54 2.42, Al81 2.67", "H79": "Al81 1.69, Si55 1.86", "Al81": "H79 1.69, O93 1.70, C82 1.94, C86 2.09, Si55 2.67", "C86": "H87 1.09, H88 1.09, H89 1.10, Al81 2.09"}, "loewdin_charges_e": {"Si55": -0.09, "H79": 0.13, "Al81": 1.14, "C86": -0.77, "mean of all atoms": 0.04}, "gap_eV": {"r²SCAN+rVV10": 1.69, "HSE06-D3(BJ)": 2.12}, "dipole_e_Å": 0.23}, {"state": "the path's end", "is": "a minimum", "energy_eV": -0.99, "lengths_Å": {"H79–C86": 1.09, "Al81–Si55": 2.45, "Si55–H79": 3.54, "Al81–C86": 3.16}, "bonded_neighbours_Å": {"Si55": "Si42 2.37, Si47 2.37, Si54 2.42, Al81 2.45", "H79": "C86 1.09", "Al81": "O93 1.69, C82 1.94, Si55 2.45", "C86": "H87 1.09, H88 1.09, H89 1.09, H79 1.09"}, "loewdin_charges_e": {"Si55": -0.16, "H79": 0.17, "Al81": 1.01, "C86": -0.63, "mean of all atoms": 0.04}, "gap_eV": {"r²SCAN+rVV10": 1.69, "HSE06-D3(BJ)": 2.12}, "dipole_e_Å": 0.11}, {"state": "the surface after the step", "is": "a minimum", "lengths_Å": {"Al81–Si55": 2.45}, "stiff_vibrations_per_cm": [1435, 1439, 2159, 3010, 3086, 3103], "bonded_neighbours_Å": {"Si55": "Si42 2.36, Si47 2.37, Si54 2.42, Al81 2.45", "Al81": "O93 1.69, C82 1.94, Si55 2.45"}, "loewdin_charges_e": {"Si55": -0.16, "Al81": 1.02, "mean of all atoms": 0.04}, "gap_eV": {"r²SCAN+rVV10": 1.69, "HSE06-D3(BJ)": 2.12}, "band_edges_from_the_vacuum_eV": {"r²SCAN+rVV10": {"highest_filled": -5.19, "lowest_empty": -3.5}, "HSE06-D3(BJ)": {"highest_filled": -5.46, "lowest_empty": -3.33}}, "dipole_e_Å": 0.08}, {"state": "the leaving gas", "is": "a molecule of CH₄", "lengths_Å": {"H79–C86": 1.09}, "bonded_neighbours_Å": {"H79": "C86 1.09", "C86": "H89 1.09, H88 1.09, H79 1.09, H87 1.09"}, "loewdin_charges_e": {"H79": 0.21, "C86": -0.65, "mean of all atoms": 0.04}, "homo_lumo_gap_eV": {"r²SCAN+rVV10": 9.74, "HSE06-D3(BJ)": 10.18}}]}, "structures": {"about": "Positions in Å of the reacting groups and the atoms that hold them, with the vacuum along +z. The slab is periodic in its plane, so two bonded atoms may be printed a cell apart. The minima and saddles are r²SCAN+rVV10's.", "the path's start": "Si42 6.86 9.43 13.69; Si47 9.60 12.18 13.76; Si54 10.36 8.64 14.95; Si55 8.66 10.34 14.89; H79 8.14 10.64 16.27; Al81 8.79 11.63 17.90; C82 7.55 10.63 19.03; H83 7.66 10.93 20.08; H84 7.69 9.55 19.00; H85 6.51 10.84 18.76; C86 8.35 13.45 17.32; H87 7.34 13.73 17.64; H88 8.39 13.59 16.24; H89 9.04 14.17 17.75; C90 10.78 9.36 19.29; C91 11.41 10.40 18.38; C92 12.35 11.33 19.15; O93 10.43 11.18 17.72; H94 10.12 8.70 18.73; H95 10.20 9.83 20.09; H96 11.56 8.74 19.76; H97 11.99 9.88 17.61; H98 11.80 11.84 19.95; H99 13.17 10.76 19.59; H100 12.76 12.08 18.48", "the saddle": "Si42 6.87 9.44 13.74; Si47 9.60 12.14 13.73; Si54 10.35 8.67 14.94; Si55 8.64 10.38 14.99; H79 8.08 11.39 16.45; Al81 8.77 10.43 17.65; C82 7.77 8.92 18.36; H83 7.85 8.88 19.45; H84 8.12 7.96 17.97; H85 6.70 8.99 18.11; C86 7.66 12.20 17.68; H87 6.58 12.07 17.67; H88 7.94 13.12 17.15; H89 7.99 12.35 18.72; C90 11.26 9.14 19.45; C91 11.55 10.27 18.47; C92 12.44 11.34 19.08; O93 10.36 10.89 18.03; H94 10.65 8.37 18.99; H95 10.73 9.53 20.33; H96 12.19 8.68 19.79; H97 12.07 9.84 17.60; H98 11.96 11.76 19.97; H99 13.41 10.93 19.37; H100 12.60 12.15 18.37", "the path's end": "Si42 6.89 9.45 13.72; Si47 9.59 12.14 13.74; Si54 10.35 8.66 14.92; Si55 8.65 10.37 15.01; H79 8.15 13.44 16.71; Al81 7.96 10.77 17.33; C82 6.11 10.92 17.88; H83 5.97 11.70 18.63; H84 5.77 9.98 18.33; H85 5.44 11.14 17.04; C86 8.18 13.90 17.70; H87 7.22 14.37 17.89; H88 8.97 14.64 17.70; H89 8.39 13.16 18.47; C90 11.00 9.25 19.13; C91 10.58 10.54 18.45; C92 11.22 11.76 19.11; O93 9.17 10.66 18.51; H94 10.52 8.40 18.66; H95 10.70 9.28 20.18; H96 12.08 9.12 19.07; H97 10.90 10.51 17.40; H98 10.91 11.82 20.15; H99 12.30 11.69 19.07; H100 10.91 12.68 18.60"}, "run_times": ["search for the step's paths with the learned potential PET-MAD and D3(BJ) (100 atoms): 2,550 s on 16 vCPUs (AMD EPYC).", "first guesses at the step's saddles with the learned potential PET-MAD and D3(BJ) (100 atoms): 333 s on 16 vCPUs (AMD EPYC).", "searches for saddles and their ends with a learned potential, and not DFT, 3 runs (100 atoms): 30 to 46 s each on one shared H100.", "turning groups about their bonds, with no energies: 3 s on 4 vCPUs (AMD EPYC).", "relaxations with a learned potential, and not DFT, 2 runs (95 to 100 atoms): 33 to 34 s each on one shared H100.", "checks of the proposed structures with the learned potential PET-MAD and D3(BJ), 2 runs (100 atoms): 31 to 195 s each on 8 vCPUs (AMD EPYC).", "r²SCAN+rVV10 relaxation in our DFT code, with the learned potential PET-MAD choosing the steps, 10 runs (80 to 100 atoms): 29 to 157 s each on 16 vCPUs (AMD EPYC, Intel Xeon).", "r²SCAN+rVV10 single point in our DFT code, with a search for lower electronic states, 13 runs (80 to 100 atoms): 55 to 162 s each on 16 vCPUs (AMD EPYC, Intel Xeon).", "r²SCAN+rVV10 relaxation of a molecule in our DFT code, with the learned potential PET-MAD choosing the steps, 3 runs (5 to 20 atoms): 21 to 101 s each on 8 vCPUs (AMD EPYC, Intel Xeon).", "r²SCAN+rVV10 single point of a molecule in our DFT code, with a search for lower electronic states, 3 runs (5 to 20 atoms): 20 to 35 s each on 8 vCPUs (AMD EPYC, Intel Xeon).", "r²SCAN+rVV10 search for saddles and their ends in our DFT code, with the learned potential PET-MAD choosing the steps (100 atoms): 1,518 s on 16 vCPUs (Intel Xeon).", "search for the lowest product with the learned potential PET-MAD and D3(BJ) (100 atoms): 600 s on 16 vCPUs (AMD EPYC).", "rev-vdW-DF2 single point of a molecule in our DFT code, with a search for lower electronic states, 2 runs (5 to 20 atoms): 29 to 59 s each on 8 vCPUs (AMD EPYC, Intel Xeon).", "RPBE single point of a molecule in our DFT code, with a search for lower electronic states, 2 runs (5 to 20 atoms): 18 to 30 s each on 8 vCPUs (AMD EPYC, Intel Xeon).", "HSE06-D3(BJ) single point of a molecule in our DFT code, with a search for lower electronic states (20 atoms): 15 s on one H200.", "ωB97M-V single point of a molecule in our DFT code, with a search for lower electronic states (20 atoms): 18 s on one H200.", "HSE06-D3(BJ) single point of a molecule in our DFT code, with a search for lower electronic states (5 atoms): 78 s on 8 vCPUs (Intel Xeon).", "ωB97M-V single point of a molecule in our DFT code, with a search for lower electronic states (5 atoms): 135 s on 8 vCPUs (Intel Xeon).", "rev-vdW-DF2 single point in our DFT code, with a search for lower electronic states (80 atoms): 41 s on 16 vCPUs (AMD EPYC).", "RPBE single point in our DFT code, with a search for lower electronic states (80 atoms): 24 s on 16 vCPUs (AMD EPYC).", "HSE06-D3(BJ) single point in our DFT code, with a search for lower electronic states (80 atoms): 13 s on one H200.", "ωB97M-V single point in our DFT code, with a search for lower electronic states (80 atoms): 36 s on one H200.", "rev-vdW-DF2 single points on 4 structures in our DFT code, with a search for lower electronic states (100 atoms): 171 s on 16 vCPUs (AMD EPYC).", "RPBE single points on 4 structures in our DFT code, with a search for lower electronic states (100 atoms): 210 s on 16 vCPUs (Intel Xeon).", "HSE06-D3(BJ) single points on 4 structures in our DFT code, with a search for lower electronic states (100 atoms): 2,279 s on 16 vCPUs (Intel Xeon).", "ωB97M-V single points on 4 structures in our DFT code, with a search for lower electronic states (100 atoms): 18,525 s on 16 vCPUs (Intel Xeon).", "r²SCAN+rVV10 force constants by finite differences in our DFT code, 5 runs (80 to 100 atoms): 297 to 896 s each on 16 vCPUs (AMD EPYC, Intel Xeon).", "r²SCAN+rVV10 force constants by finite differences in our DFT code, 2 runs (5 to 20 atoms): 244 to 292 s each on 8 vCPUs (AMD EPYC, Intel Xeon).", "single points of a molecule or a capped cluster in HSE06-D3(BJ), ωB97M-V, r²SCAN+rVV10, in a triple-zeta basis, in our DFT code, 7 runs (5 to 34 atoms): 9 to 114 s each on 8 vCPUs (AMD EPYC, Intel Xeon).", "CCSD(T) of a molecule or a capped cluster in a triple-zeta basis, with MP2 in a quadruple-zeta one, in our DFT code, 2 runs (5 to 14 atoms): 11 to 60 s each on 8 vCPUs (AMD EPYC, Intel Xeon).", "CCSD(T) of a molecule or a capped cluster in a triple-zeta basis, with MP2 in a quadruple-zeta one, in our DFT code (20 atoms): 32 s on 16 vCPUs (AMD EPYC).", "CCSD(T) of a molecule or a capped cluster in a triple-zeta basis, with MP2 in a quadruple-zeta one, in our DFT code, 4 runs (29 to 34 atoms): 254 to 597 s each on 32 vCPUs (AMD EPYC, Intel Xeon)."]}